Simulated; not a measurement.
{"formula": "As2Se3", "space_group": "P2_1/c", "property": "point defect", "of": {"defect": "Se on As's site", "site": ["As", "4e", 0.374, 0.1972, 0.7646]}, "method": {"name": "r²SCAN+rVV10 supercell at one k-point, searched from several starting structures in PBEsol, corrected for its size, and set against HSE06's band edges, with the energies of the states that are stable or nearly so from a larger supercell of 120 atoms", "program": "VASP 6.6.1, with our DFT code for the band edges and the permittivity, and pydefect 0.10.1 for the correction", "known_error": "This sort of defect wasn't checked systematically, but donors' levels deeper than 0.1 eV were 0.4 eV from measured ones on average, and anion vacancies' 0.6 eV; formation energies were 0.5 eV off for Schottky and Frenkel pairs, nearly all in halides, and a like calculation of neutral oxygen vacancies was 0.8 eV off; those tests had no larger supercell."}, "notes": ["The remaining notes are on the crystal's structure and ground state.", "The gap in r²SCAN+rVV10 is typically 20 to 30% too narrow, by our tests."], "caution": "Some of these results are doubtful; see the notes after them.", "values": {"host_band_gap_eV": 2.0, "stable_charges": [1, 0, -1], "transition_levels": [{"charges": "+1/0", "above_valence_band_eV": 0.82, "below_conduction_band_eV": 1.18}, {"charges": "0/-1", "above_valence_band_eV": 0.94, "below_conduction_band_eV": 1.06}], "formation_energy_with_fermi_level_at_valence_band_top_eV": {"+1": 0.04, "0": 0.85, "-1": 1.8}, "formation_energy_with_fermi_level_in_mid_gap_eV": 0.8, "growth_for_these_energies": {"favours_the_defect": "most", "chemical_potentials_from_elements_at_0_K_eV": {"Se": 0.0, "As": -0.34}, "in_equilibrium_with": ["elemental Se"]}, "opposite_growth": {"chemical_potentials_from_elements_at_0_K_eV": {"Se": -0.23, "As": 0.0}, "in_equilibrium_with": ["elemental As"], "adds_to_formation_energy_eV": 0.57}, "unpaired_electrons": {"+1": 0, "0": 1, "-1": 0}, "capture_of_a_carrier": {"charge_before": 0, "captures": "electron", "zero_phonon_line_eV": 1.06, "relaxation_energy_eV": 0.44, "mean_phonon_energy_meV": 19, "huang_rhys_factor": 23.1, "classical_barrier_to_nonradiative_capture_eV": 0.22, "emission_peak_if_radiative_eV": 0.63, "emission_width_at_300_K_eV": 0.36}}, "structure": {"cell": {"a": 4.327, "b": 10.001, "c": 12.799, "beta": 109.23}, "sites": [["As", "4e", 0.1074, 0.1756, 0.4892], ["As", "4e", 0.374, 0.1972, 0.7646], ["Se", "4e", 0.1291, 0.6195, 0.5972], ["Se", "4e", 0.3164, 0.0914, 0.3468], ["Se", "4e", 0.4409, 0.7022, 0.3782]], "relaxed_in": "r²SCAN+rVV10", "starting_structure": "a measured one from the Crystallography Open Database"}, "ground_state": {"method": "r²SCAN+rVV10", "program": "our DFT code", "energy_above_hull_meV_per_atom": 0, "magnetic_order": "none"}, "notes_on_the_results": {"notes": ["Charges from +1 to −1 were calculated, in a supercell of 60 atoms whose images lie 10.0 Å apart. There, at one mean-value k-point, away from Γ, VASP relaxed 19 defect structures with PBEsol, and then, with r²SCAN+rVV10, the best at each charge that the defect held. A relaxation stops, often at its first step in the second functional, once it is predicted to gain under 4 meV more in the first or 8 meV in the second, and that gain is counted. One that runs out of steps may have up to 50 meV left. The size correction (after Kumagai and Oba) uses a static permittivity of 7.4 to 14.9 by axis. Each of two sites of As had its own search through the charges. The numbers here are for the site As2, on which the defect costs least in r²SCAN+rVV10, to within 0.05 eV, at a charge of 0.", "Aligned by the mean electrostatic potential, HSE06's valence-band top lies 0.24 eV below r²SCAN+rVV10's, and its conduction-band bottom 0.27 eV above r²SCAN+rVV10's, whose gap is 1.49 eV with the supercell's settings. Unless it is said below, a deep level stays put while those edges move, so its depth changes by that edge's shift.", "With r²SCAN+rVV10, VASP also relaxed the states that are stable or nearly so in a larger supercell, of 120 atoms whose images lie 15.7 Å apart, and corrected them likewise. That changed their energies by +0.01 eV at +1, −0.03 eV at 0, −0.01 eV at 0 with the hole trapped and −0.08 eV at −1. The results include those changes, while the structures, the relaxation that follows a capture and any other state's energy are the first cell's. Counting from the valence-band top, the first cell alone gave (+1/0) at 0.86 eV; (0/−1) at 0.99 eV.", "At a charge of +1, it has 3 Se at 2.36 to 2.64 Å, where As had 3 Se at 2.41 to 2.44 Å. At a charge of 0, with one unpaired electron and 76% of the atoms' spin on two Se, it has 2 Se at 2.35 to 2.42 Å, where As had 3 Se at 2.41 to 2.44 Å (of which 1 Se is now 2.89 Å away). At a charge of −1, it has 2 Se at 2.33 to 2.44 Å, where As had 3 Se at 2.41 to 2.44 Å (of which 1 Se is now 3.22 Å away), and lies 0.3 Å off the site, and one Se atom has moved 0.7 Å away from the defect's site.", "At a charge of 0 the defect can capture an electron from the conduction-band bottom, which frees 1.06 eV. The atoms then move, by 5.7 amu^½ Å in mass-weighted distance, and give 0.44 eV to phonons, so the emission peaks at 0.63 eV. Of that relaxation, 0.05 eV is the correction for the cell's size, mostly for the ions' polarisation beyond it. The motion and its forces are only those within the cell. By the forces that set off that motion, the phonons' mean energy is 19 meV, and so the Huang–Rhys factor is 23. That makes the band 0.21 eV wide at half its height in the cold, and 0.36 eV at 300 K. The two states' parabolas cross 0.22 eV up, which is the classical barrier to capture without light. Any error in HSE06's gap passes into these energies. Stiff modes rule the phonons' mean energy, so the Huang–Rhys factor is a lower bound. In our tests in GaN, this method's emission peaks were 0.15 to 0.9 eV too low.", "The levels on the other site are only for information, and are from r²SCAN+rVV10's energies in the first supercell, counted from HSE06's valence-band top. On As1 it costs 0.07 eV more in mid-gap, and has (+1/0) at 0.92 eV; (0/−1) at 0.95 eV.", "With the Fermi level less than 0.21 eV below the conduction-band bottom its energy is below zero, so it would form until it had pushed the Fermi level back.", "The charge 0 is stable by only 0.06 eV, which is within this method's error, so it may not be stable at all. Only the nearest neighbours are listed, so longer bonds may be left out. An element's sites are numbered in the order in which the structure lists them."]}, "run_times": {"this_property": ["Our DFT code, r²SCAN single point (20 atoms, 20 k-points): 11 s on 4 vCPUs (AMD EPYC).", "Our DFT code, r²SCAN single point (20 atoms, 84 k-points): 28 s on 16 vCPUs (Intel Xeon).", "Our DFT code, r²SCAN single point with band energies, 4 runs (20 atoms): from 7 s (48 k-points, bands at 4 k-points) to 19 s (20 k-points, bands at 61 k-points) on 16 vCPUs, summing to 57 s.", "Our DFT code, HSE06 single point with band energies (20 atoms, 24 k-points, bands at 6 k-points): 3.5 min on 32 vCPUs (AMD EPYC).", "Our DFT code, r²SCAN DFPT Γ-point phonons, permittivity and Born charges with their ground state (20 atoms, 45 k-points, 140-point k-mesh for the density and further k-points of its own for the field's response): 4.2 min on 16 vCPUs (AMD EPYC).", "pydefect, finite-size charge corrections, 35 runs: 2 to 5 s each on 4 vCPUs, summing to 88 s.", "Its runs, timed or not, include those on the perfect crystal, and any on an element, but not those behind its hull of competing phases."]}}